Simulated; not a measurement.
{"formula": "CrTa4Te4", "space_group": "Pbam", "property": "orbital make-up of the electronic states", "method": {"name": "r²SCAN+rVV10, with Löwdin's projections of the states", "program": "our DFT code", "known_error": "In our tests on 61 crystals, our DFT code and VASP agreed within 0.05 eV on a centre and 1 point on a share nine times in ten, but another choice of orbitals often changes a share by 10 to 60% of itself, and typically moves a centre by 0.1 eV, or by 0.3 for an early metal's d and 0.7 for a metal's p."}, "notes": ["Our DFT code projects the states on free atoms' orbitals, made orthogonal by Löwdin's method, and our own script averages over energy, so counts and shares are approximate.", "A shell's centre is the mean energy of the middle 80% of its filled states, over all its element's atoms, and its marks are the means around their 10% and 90% points. Its count includes its share of the bonds, so a formally empty shell has one too.", "Energies are from the Fermi level, and states are counted down to −17 eV. A shell may have gaps between its marks, so its centre is a mean and needn't be a level. Weight in a distant band can pull a mark far out, and the centre too.", "Densities of states are of both spins, and are converged to about 5%, except beside narrow peaks and in dips. Those at the Fermi level are averaged over about 0.1 eV, so beside a steep edge they take in its tail.", "The rest of the states lies in shells that aren't named, such as most elements' outer s, or in no orbital, as between the atoms. Most metals' empty p shells aren't projected on, so their neighbours' counts and shares take in part of that weight.", "These states are calculated without spin–orbit coupling, which would split Ta 5d and Te 5p."], "structure": {"cell": {"a": 10.65, "b": 18.537, "c": 4.802}, "sites": [["Cr", "4e", 0, 0, 0.25], ["Ta", "4g", 0.0651, 0.1205, 0], ["Ta", "4g", 0.2112, 0.9632, 0], ["Ta", "4h", 0.103, 0.8887, 0.5], ["Ta", "4h", 0.195, 0.0596, 0.5], ["Te", "4g", 0.1683, 0.6008, 0], ["Te", "4g", 0.1738, 0.8116, 0], ["Te", "4h", 0.1078, 0.2052, 0.5], ["Te", "4h", 0.1431, 0.4363, 0.5]], "relaxed_in": "r²SCAN+rVV10", "starting_structure": "a calculated one from the Materials Project"}, "values": {"filled_shells": {"Cr 3d": {"electrons_per_atom": 5.1, "centre_eV": -2.41, "lower_mark_eV": -4.0, "upper_mark_eV": -0.8}, "Ta 5d": {"electrons_per_atom": 4.0, "centre_eV": -2.72, "lower_mark_eV": -6.0, "upper_mark_eV": -0.9}, "Te 5s": {"electrons_per_atom": 1.8, "centre_eV": -11.64, "lower_mark_eV": -12.5, "upper_mark_eV": -7.2}, "Te 5p": {"electrons_per_atom": 4.3, "centre_eV": -3.26, "lower_mark_eV": -5.4, "upper_mark_eV": -1.2}}, "states_at_the_fermi_level_per_eV_per_atom": 0.19, "mean_states_per_eV_per_atom_in_ranges_from_the_fermi_level": {"−1.5 to 0 eV": 0.6, "−0.3 to 0 eV": 0.19, "0 to 0.3 eV": 0.64, "0 to 1.5 eV": 0.67}, "shares_at_the_fermi_level_percent": {"Ta 5d": 68, "Te 5p": 15, "Cr 3d": 15, "Te 5s": 1, "the rest": 2}, "states_at_the_fermi_level_per_eV_per_atom_of_its_element": {"Cr 3d": 0.25, "Ta 5d": 0.29, "Te 5s": 0.002, "Te 5p": 0.067}}, "ground_state": {"method": "r²SCAN+rVV10", "program": "our DFT code", "energy_above_hull_meV_per_atom": 0, "magnetic_order": "none"}, "notes_on_the_results": {"notes": ["Within 1.5 eV of the Fermi level the density of states, per eV and atom and averaged over about 0.1 eV, is highest (1.37) at −1.40 eV. Within 1.5 eV of the Fermi level it is lowest (0.19) at −0.65 eV.", "The remaining notes are on the crystal's structure and ground state.", "Spin–orbit coupling takes the ground state's density of states at the Fermi level from 0.19 to 0.31 per eV per atom."]}, "run_times": {"this_property": ["Our DFT code, r²SCAN+rVV10 single point with density of states (36 atoms, 96 k-points, 392-point k-mesh for the density of states): 7.0 min on 16 vCPUs (AMD EPYC)."]}}